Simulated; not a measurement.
{"formula": "RhBr3", "space_group": "C2/m", "property": "Bader charges", "method": {"name": "r²SCAN+rVV10, with Bader's analysis of the density", "program": "our DFT code", "known_error": "In our tests on over 100 crystals, our DFT code's and VASP's mean charges of an element differed by 0.01 e in the median, and by about 0.3 e at most, in perchlorates, where our DFT code's match a calculation with all the electrons."}, "notes": ["A Bader charge is not an oxidation state: in a salt it's usually smaller, and in an alloy it also counts how the atoms share the space.", "Our own script averages the atoms' charges, and gives any maximum of the density on a bond between two like atoms of a non-metal or metalloid to those atoms.", "The remaining notes are on the crystal's structure and ground state.", "In our tests on compounds of Rh, Ir, Pd, Pt or Au with oxygen or a halogen, the gap in r²SCAN+rVV10 was typically 30 to 50% narrower than HSE06's, which may itself be too wide."], "values": {"mean_charges_e": {"Rh": 0.71, "Br": -0.24}, "mean_basin_volumes_Å3": {"Rh": 14.4, "Br": 29.7}}, "structure": {"cell": {"a": 6.297, "b": 10.908, "c": 6.337, "beta": 108.15}, "sites": [["Rh", "4g", 0, 0.1666, 0], ["Br", "4i", 0.2235, 0, 0.2348], ["Br", "8j", 0.2472, 0.3254, 0.2325]], "relaxed_in": "r²SCAN+rVV10", "starting_structure": "a calculated one from the Materials Project"}, "ground_state": {"method": "r²SCAN+rVV10", "program": "our DFT code", "energy_above_hull_meV_per_atom": 0, "magnetic_order": "none"}, "run_times": {"this_property": ["Our DFT code, r²SCAN+rVV10 single point with Bader charges (8 atoms, 192 k-points): 22 s on 4 vCPUs (AMD EPYC)."]}}